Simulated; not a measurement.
{"formula": "LaY3B24", "space_group": "Cmmm", "property": "electric field gradients and quadrupole couplings", "method": {"name": "r²SCAN", "program": "dft", "known_error": "In our tests on 74 crystals, 83 quadrupole couplings of various elements lay typically 10% from the measured ones, and within 25% four times in five, though small ones can be far off."}, "notes": ["The gradients are for atoms at rest. Vzz is the tensor's principal value of largest size. A coupling is the size of eQVzz/h, for the isotope's tabulated quadrupole moment Q (Stone, IAEA, INDC(NDS)-0833, 2021). A site's number counts its element's sites in the structure's order."], "caution": "Some of these results are doubtful; see the notes after them.", "structure": {"cell": {"a": 8.21, "b": 11.629, "c": 5.801}, "sites": [["La", "2a", 0, 0, 0], ["Y", "2b", 0.5, 0, 0], ["Y", "4j", 0, 0.2548, 0.5], ["B", "4h", 0.1003, 0, 0.5], ["B", "4h", 0.4011, 0, 0.5], ["B", "8p", 0.0996, 0.2498, 0], ["B", "16r", 0.2493, 0.3251, 0.1507], ["B", "16r", 0.249, 0.4248, 0.3496]], "relaxed_in": "r²SCAN", "starting_structure": "a guess, made by putting other elements into another crystal's structure, and relaxing or resizing it with learned potentials"}, "values": {"sites": {"La": {"Vzz_1e21_V_per_m2": 0.28, "asymmetry": 0.3, "isotope": "139La", "quadrupole_coupling_size_MHz": 1.4, "highest_NQR_line_MHz": 0.297}, "Y1": {"Vzz_1e21_V_per_m2": 0.31, "asymmetry": 0.32}, "Y2": {"Vzz_1e21_V_per_m2": -0.13, "asymmetry": 0.41}, "B1": {"Vzz_1e21_V_per_m2": -1.09, "asymmetry": 0.18, "Vzz_axis": "along a (towards a neighbouring B)", "isotope": "11B", "quadrupole_coupling_size_MHz": 1.07, "highest_NQR_line_MHz": 0.539}, "B2": {"Vzz_1e21_V_per_m2": -1.2, "asymmetry": 0.06, "Vzz_axis": "along a (towards a neighbouring B)", "isotope": "11B", "quadrupole_coupling_size_MHz": 1.18, "highest_NQR_line_MHz": 0.59}, "B3": {"Vzz_1e21_V_per_m2": -1.15, "asymmetry": 0.11, "Vzz_axis": "along a (towards a neighbouring B)", "isotope": "11B", "quadrupole_coupling_size_MHz": 1.13, "highest_NQR_line_MHz": 0.567}, "B4": {"Vzz_1e21_V_per_m2": -1.15, "asymmetry": 0.14, "Vzz_axis": "towards a neighbouring B", "isotope": "11B", "quadrupole_coupling_size_MHz": 1.12, "highest_NQR_line_MHz": 0.564}, "B5": {"Vzz_1e21_V_per_m2": -1.14, "asymmetry": 0.02, "Vzz_axis": "towards a neighbouring B", "isotope": "11B", "quadrupole_coupling_size_MHz": 1.12, "highest_NQR_line_MHz": 0.562}}}, "ground_state": {"method": "r²SCAN", "program": "dft", "energy_above_hull_meV_per_atom": 11, "magnetic_order": "none"}, "notes_on_the_results": {"notes": ["By Löwdin's projections, B2's p orbital along the axis of Vzz holds 0.93 electrons, and the two across it 0.80 each on average; B3's p orbital along the axis of Vzz holds 0.93 electrons, and the two across it 0.80 each on average; B4's p orbital along the axis of Vzz holds 0.93 electrons, and the two across it 0.80 each on average. These counts move charge from anions to cations, so they compare only between sites with like neighbours, and to about 0.03 electron. In our tests an imbalance of under 0.2 electron followed the gradient poorly.", "At La, Y1 and Y2, a coarser mesh of k-points may change the gradient by up to a quarter, or by 0.04 × 10²¹ V/m² where it is small."]}, "run_times": {"this_property": ["r²SCAN single point with electric field gradients, 2 runs (28 atoms): 8 s (192 k-points) and 13 s (420 k-points) on 16 vCPUs (Intel Xeon).", "r²SCAN single point (28 atoms, 360 k-points): 21 s on 16 vCPUs (Intel Xeon).", "Together these used 11 vCPU-minutes."]}}